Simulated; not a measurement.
{"material": "Ir(001) on RuB₂(110) (ruthenium diboride structure)", "family": "metal films on borides", "design": {"metal": "Ir(001)", "substrate": "RuB2(110)"}, "interface": "Ir(001) on RuB₂(110) (ruthenium diboride structure)", "metal_structure": "fcc", "model": "A clean film on a clean face, at 0 K. It is strained to a common cell with at least six of its atoms to a layer, and never to a smaller one or a multiple of that, even where the two lattices match, so it usually meets the face at many different sites. The work of adhesion is the work to part them, or twice the metal's surface energy if that is less. The contact angle follows from it by the Young–Dupré equation.", "method": "r²SCAN+rVV10 with PAW at 450 eV, in the DFT code. The learned potential PET-MAD searched for the face's reconstruction and the film's placing, and DFT relaxed the lowest that it found, with the ceramic's lower half held and the film's outer layers rigid. There is no dipole correction. Each material's crystal and surface energy, and an insulator's band edges, were calculated once beforehand, and aren't among this design's timed runs.", "check_against_measurements": {"summary": "The work of adhesion was compared with published wetting, mostly read at second hand (Samsonov 1973, Passerone 2006 and 2007, and others). Nearly all is of liquid drops, whose works were divided by 0.78, the median ratio of the liquids' measured tensions to the calculated surface energies. On 18 pairs, changes were 1.21 J/m² off, against 1.36 for predicting none. All 18 were calculated to wet fully, though 13 were measured at over 90°, perhaps on oxidised faces. Each value is then twice the metal's surface energy, whatever the substrate. With one disputed pair, Cu on TiB₂, the method is no better than predicting no change. The height is unchecked. Those pairs are all on TiB₂, ZrB₂ and HfB₂, so the other borides are unchecked, as are films of Sb, Bi and compounds.", "properties": {"work of adhesion": {"bar": "missed, with an error in a change of 1.21 J/m² where at most 0.45 was allowed, and 55% of signs right where 80% were needed", "least_change_taken_as_resolved": "1.3 J/m²"}}}, "work_of_adhesion_J_per_m2": 5.14, "work_to_part_J_per_m2": 5.14, "work_to_part_before_sides_relax_J_per_m2": 5.55, "work_to_part_by_PET_MAD_J_per_m2": 4.4, "contact_angle_degrees": 63, "metal_surface_energy_J_per_m2": 3.55, "ceramic_surface_energy_mean_of_both_faces_J_per_m2": 2.53, "first_layer_above_highest_ceramic_atom_angstrom": 1.78, "first_layer_to_nearest_ceramic_atom": {"Ir–B": {"least_angstrom": 2.04, "mean_angstrom": 2.22}, "Ir–Ru": {"least_angstrom": 2.76, "mean_angstrom": 2.85}}, "in_the_top_angstrom_of_a_cell_of_the_bare_face": "4 B and 2 Ru", "area_angstrom2": 44.0, "film_principal_strains": [0.0045, -0.0079], "angle_as_laid_between_film_shortest_in_plane_bond_and_face_shortest_repeat_degrees": 0.0, "k_mesh": [5, 3, 1], "crystals": ["RuB₂ is indexed in Pmmn, with a = 2.862 Å, b = 4.634 Å, c = 4.035 Å, as DFT relaxed it. It started from the Crystallography Open Database's entry 1510818, which PET-MAD relaxed first."], "structure_relaxed_by_PET_MAD": {"cell_angstrom": [[-5.447, 0.0, 0.0], [0.0, -8.07, 0.0], [0.0, 0.0, 26.751]], "elements": ["B", "B", "B", "B", "Ru", "Ru", "Ru", "Ru", "B", "B", "B", "B", "B", "B", "B", "B", "Ru", "Ru", "Ru", "Ru", "B", "B", "B", "B", "B", "B", "B", "B", "Ru", "Ru", "Ru", "Ru", "B", "B", "B", "B", "B", "B", "B", "B", "Ru", "Ru", "Ru", "Ru", "B", "B", "B", "B", "Ir", "Ir", "Ir", "Ir", "Ir", "Ir", "Ir", "Ir", "Ir", "Ir", "Ir", "Ir", "Ir", "Ir", "Ir", "Ir", "Ir", "Ir", "Ir", "Ir", "Ir", "Ir", "Ir", "Ir"], "positions_angstrom": [[-1.672, -2.593, 5.5], [-1.672, -6.628, 5.5], [-4.396, -1.441, 5.5], [-4.396, -5.475, 5.5], [-2.494, -0.614, 5.904], [-2.494, -4.648, 5.904], [-5.218, -3.42, 5.906], [-5.218, -7.455, 5.906], [-0.543, -1.441, 6.182], [-0.543, -5.476, 6.182], [-3.267, -2.593, 6.18], [-3.267, -6.627, 6.18], [-0.165, -2.57, 7.791], [-0.165, -6.604, 7.791], [-2.888, -1.465, 7.791], [-2.888, -5.5, 7.791], [-0.932, -0.609, 8.297], [-0.932, -4.644, 8.297], [-3.655, -3.425, 8.296], [-3.655, -7.46, 8.296], [-4.43, -1.463, 8.753], [-4.43, -5.498, 8.753], [-1.707, -2.572, 8.753], [-1.707, -6.607, 8.753], [-4.09, -2.564, 10.24], [-4.104, -6.602, 10.219], [-1.366, -1.47, 10.239], [-1.379, -5.502, 10.219], [-4.856, -0.61, 10.733], [-4.888, -4.64, 10.691], [-2.134, -3.427, 10.734], [-2.167, -7.465, 10.69], [-2.906, -1.462, 11.224], [-2.93, -5.509, 11.175], [-0.184, -2.574, 11.225], [-0.208, -6.597, 11.178], [-2.55, -2.575, 12.719], [-2.584, -6.611, 12.687], [-5.273, -1.461, 12.718], [-5.306, -5.493, 12.689], [-3.307, -0.606, 13.2], [-3.355, -4.629, 13.045], [-0.585, -3.429, 13.206], [-0.634, -7.476, 13.046], [-1.374, -1.431, 13.603], [-1.432, -5.532, 13.644], [-4.098, -2.603, 13.6], [-4.155, -6.575, 13.648], [-7.334, -4.714, 15.463], [-7.297, -2.001, 15.519], [-7.324, -7.403, 15.496], [-10.047, -4.72, 15.494], [-10.019, -2.051, 15.518], [-10.059, -7.407, 15.463], [-8.704, -6.051, 17.39], [-8.734, -3.377, 17.456], [-8.718, -0.682, 17.378], [-5.981, -6.067, 17.39], [-5.994, -3.368, 17.38], [-6.01, -0.67, 17.456], [-7.367, -4.713, 19.334], [-7.367, -2.023, 19.334], [-7.367, -7.403, 19.334], [-10.091, -4.713, 19.334], [-10.091, -2.023, 19.334], [-10.091, -7.403, 19.334], [-8.729, -6.058, 21.251], [-8.729, -3.368, 21.251], [-8.729, -0.678, 21.251], [-6.006, -6.058, 21.251], [-6.006, -3.368, 21.251], [-6.006, -0.678, 21.251]]}, "structure_relaxed_by_DFT": {"cell_angstrom": [[-5.447, 0.0, 0.0], [0.0, -8.07, 0.0], [0.0, 0.0, 26.751]], "elements": ["B", "B", "B", "B", "Ru", "Ru", "Ru", "Ru", "B", "B", "B", "B", "B", "B", "B", "B", "Ru", "Ru", "Ru", "Ru", "B", "B", "B", "B", "B", "B", "B", "B", "Ru", "Ru", "Ru", "Ru", "B", "B", "B", "B", "B", "B", "B", "B", "Ru", "Ru", "Ru", "Ru", "B", "B", "B", "B", "Ir", "Ir", "Ir", "Ir", "Ir", "Ir", "Ir", "Ir", "Ir", "Ir", "Ir", "Ir", "Ir", "Ir", "Ir", "Ir", "Ir", "Ir", "Ir", "Ir", "Ir", "Ir", "Ir", "Ir"], "positions_angstrom": [[-1.672, -2.593, 5.5], [-1.672, -6.628, 5.5], [-4.396, -1.441, 5.5], [-4.396, -5.475, 5.5], [-2.494, -0.614, 5.904], [-2.494, -4.648, 5.904], [-5.218, -3.42, 5.906], [-5.218, -7.455, 5.906], [-0.543, -1.441, 6.182], [-0.543, -5.476, 6.182], [-3.267, -2.593, 6.18], [-3.267, -6.627, 6.18], [-0.165, -2.57, 7.791], [-0.165, -6.604, 7.791], [-2.888, -1.465, 7.791], [-2.888, -5.5, 7.791], [-0.932, -0.609, 8.297], [-0.932, -4.644, 8.297], [-3.655, -3.425, 8.296], [-3.655, -7.46, 8.296], [-4.43, -1.463, 8.753], [-4.43, -5.498, 8.753], [-1.707, -2.572, 8.753], [-1.707, -6.607, 8.753], [-4.079, -2.561, 10.237], [-4.09, -6.598, 10.216], [-1.355, -1.474, 10.237], [-1.367, -5.508, 10.216], [-4.846, -0.607, 10.732], [-4.878, -4.639, 10.693], [-2.122, -3.429, 10.733], [-2.154, -7.466, 10.693], [-2.894, -1.464, 11.22], [-2.909, -5.512, 11.174], [-0.171, -2.573, 11.221], [-0.186, -6.593, 11.174], [-2.527, -2.565, 12.716], [-2.558, -6.618, 12.694], [-5.251, -1.47, 12.716], [-5.281, -5.487, 12.694], [-3.295, -0.598, 13.19], [-3.308, -4.64, 13.026], [-0.571, -3.436, 13.196], [-0.585, -7.465, 13.026], [-1.337, -1.408, 13.621], [-1.388, -5.575, 13.671], [-4.059, -2.624, 13.617], [-4.112, -6.53, 13.674], [-7.359, -4.701, 15.44], [-7.36, -2.014, 15.48], [-7.368, -7.398, 15.437], [-10.092, -4.721, 15.437], [-10.083, -2.036, 15.481], [-10.083, -7.417, 15.439], [-8.736, -6.036, 17.324], [-8.782, -3.384, 17.399], [-8.745, -0.698, 17.334], [-6.012, -6.083, 17.324], [-6.022, -3.352, 17.335], [-6.058, -0.666, 17.398], [-7.399, -4.714, 19.273], [-7.399, -2.025, 19.273], [-7.399, -7.404, 19.273], [-10.122, -4.714, 19.273], [-10.122, -2.025, 19.273], [-10.122, -7.404, 19.273], [-8.76, -6.059, 21.19], [-8.76, -3.37, 21.19], [-8.76, -0.68, 21.19], [-6.037, -6.059, 21.19], [-6.037, -3.37, 21.19], [-6.037, -0.68, 21.19]]}, "notes_on_the_results": {"warnings": ["The ceramic itself would cleave for less than the work of adhesion, at 5.05 J/m²."]}, "run_times": ["search of a film's placings with PET-MAD (72 atoms): 59 s on 16 vCPUs (AMD EPYC).", "r²SCAN+rVV10 relaxation of a slab, 5 runs (24 to 72 atoms): 23 to 92 s each on 16 vCPUs (AMD EPYC)."]}